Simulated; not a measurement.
{"formula": "LaZrO2N", "space_group": "Pnma", "property": "refractive index and optical absorption", "method": {"name": "r²SCAN by independent particles, moved to HSE06's gap, without excitons, local fields, phonons or spin–orbit coupling", "program": "dft", "known_error": "In our tests on 54 crystals with direct gaps over 1.2 eV, it missed the refractive index measured below the gap by 3% on average, while Abbe numbers were about a quarter too high, and absorption near the edge was often only half the measured."}, "notes": ["r²SCAN misplaces the f levels of La, so the transitions from or to them are unreliable.", "The onsets share the error of HSE06's gap. In our tests on 150 semiconductors to which it gave 1 to 4 eV, HSE06 missed the measured gap by 0.3 eV on average, and was up to about 1 eV too narrow in ionic ones.", "The remaining notes are on the crystal's structure and ground state.", "The gap in r²SCAN is typically 20 to 30% too narrow, by our tests."], "structure": {"cell": {"a": 5.777, "b": 8.49, "c": 5.742}, "sites": [["La", "4c", 0.0314, 0.25, 0.4888], ["Zr", "4a", 0, 0, 0], ["O", "8d", 0.1828, 0.5325, 0.3174], ["N", "4c", 0.4743, 0.25, 0.4267]], "relaxed_in": "r²SCAN", "starting_structure": "a calculated one from the Materials Project"}, "values": {"refractive_index_at_long_wavelengths": 2.4, "electronic_permittivity": 5.74, "refractive_index_at_589_nm": 2.5, "refractive_index_at_589_nm_by_polarisation": {"along a": 2.4, "along b": 2.64, "along c": 2.47}, "birefringence_at_long_wavelengths": 0.188, "birefringence_at_589_nm": 0.238, "abbe_number": 16, "onset_of_direct_absorption_at_1_per_μm_eV": 3.05, "onset_above_band_gap_eV": 0.21, "onset_of_direct_absorption_at_10_per_μm_eV": 3.78, "direct_absorption_at_589_nm_per_μm": 0, "efficiency_of_an_ideal_solar_cell_0.5_μm_thick_by_direct_absorption_percent": 4.3}, "ground_state": {"method": "r²SCAN", "program": "dft", "energy_above_hull_meV_per_atom": 19, "magnetic_order": "none"}, "notes_on_the_results": {"notes": ["Every transition is moved up by 0.77 eV, which makes the least direct gap 2.84 eV, as in HSE06. That is also its band gap.", "The transition across r²SCAN's least direct gap, at Γ, is weak: its Kane energy 2|p|²/m is 0.19 eV, as a mean over polarisations (0.58 along a, 0.00 along b and 0.00 along c). The first transition at that point whose mean Kane energy is 1 eV or more lies 0.65 eV higher.", "Some polarisation reaches 1 per μm at 2.91 eV, and at 3.37 eV all of them do, a spread of 0.46 eV. By axis, it is first reached at 2.91 eV along a, 3.37 eV along b and 3.06 eV along c.", "Up to 10 eV, the mean ε₂, smoothed, has a peak of 7.1 at 8.9 eV.", "Sunlight (AM1.5G) offers 2.8 mA/cm² above the band gap of 2.84 eV, of which a film 500 nm thick on a mirror, with no reflection at its front, absorbs 1.9. With only the radiative loss of a perfect absorber with that gap, a film's efficiency would be 4.3%."]}, "run_times": {"this_property": ["HSE06 single point with band energies (20 atoms, 32 k-points, bands at 1 k-point): 34 s on 16 vCPUs (AMD EPYC).", "r²SCAN single point with independent-particle optics, 2 runs (20 atoms, 72 k-points): 26 s (1 k-point for the optics, 97 empty bands) and 12 min (129 empty bands) on 4 vCPUs (AMD EPYC).", "Together these used 59 vCPU-minutes."]}}